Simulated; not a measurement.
{"series": "Core levels of the products of the adsorption of Sn(NMe2)4 on the metals, nitrides and oxides that meet in selective deposition", "what_changes": "the surface", "about": "These values are gathered from the members' own records, and the series may have further members that aren't given here. A pair of members is compared in the methods that have both. The methods disagree on it if two put it in opposite orders, each by more than any stated margin, and it's otherwise too close to tell if one is within that margin. Signs are counted likewise. A percentage is null where the mean size is within the margin. Agreement between methods doesn't show that they're right.", "quantities": [{"quantity": "Sn 3d5/2 binding energy from the Fermi level, in eV", "methods_and_checks": ["Plane-wave PAW DFT in VASP 6.6.1, as the difference of total energies with and without a core hole, corrected on a surface for the hole's periodic images. Each functional takes the same structure, which r²SCAN+rVV10 in our DFT code relaxed, mostly from a learned potential's proposal. Each element's binding energies are tied to one measured line, so the functionals' agreement on their size shows little, and it's their changes between members that test them. The runs have a frozen core, and on our test molecules r²SCAN's 2p shifts of Al, Si, P and S were on average 6 to 7% larger than all-electron PySCF's, by up to 0.6 eV, and some metals' were off by as large a share or more. A small shift whose initial- and final-state parts nearly cancel can be off by a larger one. A member with unlike atoms of an element gives the sort that its note names. Unless the quantity names an element, that atom can be of another element from one member to the next, as the one that binds comes first. Outside metals each face has its own zero, its vacuum level, so a change of binding energy between faces includes that of their potentials, and spectra wouldn't show it as it stands. Members can differ in their site and coverage, and their own records have the known errors."], "members": [{"member": "bare Cu(111)", "note": "3d5/2 of Sn in C6H18N3Sn, bonded to 3 N, and to 3 Cu of the surface; its sort is unchecked against measurements", "r²SCAN": 485.43, "RPBE": 485.39, "PBEsol": 485.32}, {"member": "bare Ru(0001)", "note": "3d5/2 of Sn in C6H18N3Sn, bonded to 3 N, and to Ru of the surface; its sort is unchecked against measurements", "r²SCAN": 485.63, "RPBE": 485.56, "PBEsol": 485.49}, {"member": "Ru(0001), with a quarter layer of O in hcp hollows (2×2)", "note": "3d5/2 of Sn in C6H18N3Sn, bonded to 3 N, and to 2 Ru of the surface; its sort is unchecked against measurements", "r²SCAN": 485.55, "RPBE": 485.5, "PBEsol": 485.45}, {"member": "bare Mo(110)", "note": "3d5/2 of Sn in C4H12N2Sn, bonded to 2 N, and to 4 Mo of the surface; its sort is unchecked against measurements", "r²SCAN": 485.16, "RPBE": 485.14, "PBEsol": 485.12}, {"member": "bare W(110)", "note": "3d5/2 of Sn in C4H12N2Sn, bonded to 2 N, and to 4 W of the surface; its sort is unchecked against measurements", "r²SCAN": 485.21, "RPBE": 485.19, "PBEsol": 485.16}, {"member": "bare TiN(100)", "note": "3d5/2 of Sn in C6H18N3Sn, bonded to 3 N, and to Ti of the surface; its sort is unchecked against measurements", "r²SCAN": 486.29, "RPBE": 486.14, "PBEsol": 486.03}, {"member": "TiN(111), with a full layer of O in the places of the next N, and H on one O in three", "note": "3d5/2 of Sn in C6H20N3Sn (which has no bond to the surface), bonded to 3 N; its own record has a doubt; its sort is unchecked against measurements. With a hole in every cell the work function is under 2 eV, so the species probably draws too many electrons.", "r²SCAN": 486.6, "RPBE": 486.51, "PBEsol": 486.35}], "agreement": {"margin": 0.1, "all methods": {"on_each_member's_sign": {"agree": 7, "disagree": 0}, "on_each_pair's_order": {"agree": 19, "disagree": 0, "too_close_to_tell": 2}}, "RPBE against r²SCAN": {"on_each_member's_sign": {"agree": 7, "disagree": 0}, "on_each_pair's_order": {"agree": 19, "disagree": 0, "too_close_to_tell": 2}, "mean_difference": -0.0629, "mean_absolute_difference_as_percent_of_the_mean_size": 0.0, "mean_absolute_difference_in_changes_between_members_as_percent_of_their_mean_size": 8.4}, "PBEsol against r²SCAN": {"on_each_member's_sign": {"agree": 7, "disagree": 0}, "on_each_pair's_order": {"agree": 19, "disagree": 0, "too_close_to_tell": 2}, "mean_difference": -0.136, "mean_absolute_difference_as_percent_of_the_mean_size": 0.0, "mean_absolute_difference_in_changes_between_members_as_percent_of_their_mean_size": 16.5}}}, {"quantity": "shift from free Sn(NMe2)4's Sn bonded to 4 N, in eV", "methods_and_checks": ["Plane-wave PAW DFT in VASP 6.6.1, as the difference of total energies with and without a core hole, corrected on a surface for the hole's periodic images. Each functional takes the same structure, which r²SCAN+rVV10 in our DFT code relaxed, mostly from a learned potential's proposal. Each element's binding energies are tied to one measured line, so the functionals' agreement on their size shows little, and it's their changes between members that test them. The runs have a frozen core, and on our test molecules r²SCAN's 2p shifts of Al, Si, P and S were on average 6 to 7% larger than all-electron PySCF's, by up to 0.6 eV, and some metals' were off by as large a share or more. A small shift whose initial- and final-state parts nearly cancel can be off by a larger one. A member with unlike atoms of an element gives the sort that its note names. Unless the quantity names an element, that atom can be of another element from one member to the next, as the one that binds comes first. Outside metals each face has its own zero, its vacuum level, so a change of binding energy between faces includes that of their potentials, and spectra wouldn't show it as it stands. Members can differ in their site and coverage, and their own records have the known errors."], "members": [{"member": "bare Cu(111)", "note": "3d5/2 of Sn in C6H18N3Sn, bonded to 3 N, and to 3 Cu of the surface; counted from free Sn(NMe2)4's Sn bonded to 4 N; its sort is unchecked against measurements", "r²SCAN": -1.2, "RPBE": -1.33, "PBEsol": -1.09}, {"member": "bare Ru(0001)", "note": "3d5/2 of Sn in C6H18N3Sn, bonded to 3 N, and to Ru of the surface; counted from free Sn(NMe2)4's Sn bonded to 4 N; its sort is unchecked against measurements", "r²SCAN": -0.8, "RPBE": -0.9, "PBEsol": -0.66}, {"member": "Ru(0001), with a quarter layer of O in hcp hollows (2×2)", "note": "3d5/2 of Sn in C6H18N3Sn, bonded to 3 N, and to 2 Ru of the surface; counted from free Sn(NMe2)4's Sn bonded to 4 N; its sort is unchecked against measurements", "r²SCAN": -0.72, "RPBE": -0.81, "PBEsol": -0.58}, {"member": "bare Mo(110)", "note": "3d5/2 of Sn in C4H12N2Sn, bonded to 2 N, and to 4 Mo of the surface; counted from free Sn(NMe2)4's Sn bonded to 4 N; its sort is unchecked against measurements", "r²SCAN": -1.69, "RPBE": -1.73, "PBEsol": -1.47}, {"member": "bare W(110)", "note": "3d5/2 of Sn in C4H12N2Sn, bonded to 2 N, and to 4 W of the surface; counted from free Sn(NMe2)4's Sn bonded to 4 N; its sort is unchecked against measurements", "r²SCAN": -1.35, "RPBE": -1.45, "PBEsol": -1.25}, {"member": "bare TiN(100)", "note": "3d5/2 of Sn in C6H18N3Sn, bonded to 3 N, and to Ti of the surface; counted from free Sn(NMe2)4's Sn bonded to 4 N; its sort is unchecked against measurements", "r²SCAN": -2.48, "RPBE": -2.56, "PBEsol": -2.4}, {"member": "TiN(111), with a full layer of O in the places of the next N, and H on one O in three", "note": "3d5/2 of Sn in C6H20N3Sn (which has no bond to the surface), bonded to 3 N; counted from free Sn(NMe2)4's Sn bonded to 4 N; its own record has a doubt; its sort is unchecked against measurements. With a hole in every cell the work function is under 2 eV, so the species probably draws too many electrons.", "r²SCAN": -1.4, "RPBE": -1.46, "PBEsol": -1.42}, {"member": "Si(100)-(2×1), with one H on each dimer atom", "note": "3d5/2 of Sn in C6H18N3Sn, bonded to 3 N, and to Si of the surface; counted from free Sn(NMe2)4's Sn bonded to 4 N; its sort is unchecked against measurements", "r²SCAN": -1.07, "HSE06": -1.14, "PBEsol": -1.09}, {"member": "hydroxylated monoclinic HfO₂(-111), with 2.3 terminal OH and 2.3 bridging OH per nm²", "note": "3d5/2 of Sn in C8H25N4Sn, bonded to 4 N, and to 2 O of the surface; counted from free Sn(NMe2)4's Sn bonded to 4 N; its sort is unchecked against measurements", "r²SCAN": 0.47, "HSE06": 0.55, "PBEsol": 0.32}, {"member": "amorphous SiO₂ with 4.1 OH per nm²", "note": "3d5/2 of Sn in C8H25N4Sn, bonded to 4 N, and to O of the surface; counted from free Sn(NMe2)4's Sn bonded to 4 N; its sort is unchecked against measurements", "r²SCAN": 0.62, "HSE06": 0.67, "PBEsol": 0.52}, {"member": "α-cristobalite SiO₂(101) with 2.4 OSiMe₃ and 2.4 OH per nm²", "note": "3d5/2 of Sn in C4H12N2Sn (which has no bond to the surface), bonded to 2 N; counted from free Sn(NMe2)4's Sn bonded to 4 N; its sort is unchecked against measurements", "r²SCAN": -1.48, "HSE06": -1.47, "PBEsol": -1.51}], "agreement": {"margin": 0.1, "all methods": {"on_each_member's_sign": {"agree": 11, "disagree": 0}, "on_each_pair's_order": {"agree": 49, "disagree": 0, "too_close_to_tell": 6}}, "PBEsol against r²SCAN": {"on_each_member's_sign": {"agree": 11, "disagree": 0}, "on_each_pair's_order": {"agree": 49, "disagree": 0, "too_close_to_tell": 6}, "mean_difference": 0.0427, "mean_absolute_difference_as_percent_of_the_mean_size": 8.4, "mean_absolute_difference_in_changes_between_members_as_percent_of_their_mean_size": 13.3}, "RPBE against r²SCAN": {"on_each_member's_sign": {"agree": 7, "disagree": 0}, "on_each_pair's_order": {"agree": 19, "disagree": 0, "too_close_to_tell": 2}, "mean_difference": -0.0857, "mean_absolute_difference_as_percent_of_the_mean_size": 6.2, "mean_absolute_difference_in_changes_between_members_as_percent_of_their_mean_size": 5.1}, "HSE06 against r²SCAN": {"on_each_member's_sign": {"agree": 4, "disagree": 0}, "on_each_pair's_order": {"agree": 6, "disagree": 0}, "mean_difference": 0.0175, "mean_absolute_difference_as_percent_of_the_mean_size": 5.8, "mean_absolute_difference_in_changes_between_members_as_percent_of_their_mean_size": 6.2}}}, {"quantity": "N 1s binding energy from the Fermi level, in eV", "methods_and_checks": ["Plane-wave PAW DFT in VASP 6.6.1, as the difference of total energies with and without a core hole, corrected on a surface for the hole's periodic images. Each functional takes the same structure, which r²SCAN+rVV10 in our DFT code relaxed, mostly from a learned potential's proposal. Each element's binding energies are tied to one measured line, so the functionals' agreement on their size shows little, and it's their changes between members that test them. The runs have a frozen core, and on our test molecules r²SCAN's 2p shifts of Al, Si, P and S were on average 6 to 7% larger than all-electron PySCF's, by up to 0.6 eV, and some metals' were off by as large a share or more. A small shift whose initial- and final-state parts nearly cancel can be off by a larger one. A member with unlike atoms of an element gives the sort that its note names. Unless the quantity names an element, that atom can be of another element from one member to the next, as the one that binds comes first. Outside metals each face has its own zero, its vacuum level, so a change of binding energy between faces includes that of their potentials, and spectra wouldn't show it as it stands. Members can differ in their site and coverage, and their own records have the known errors."], "members": [{"member": "bare Cu(111)", "note": "1s of N in C2H6N, bonded to 2 C, and to 2 Cu of the surface; its sort is unchecked against measurements", "r²SCAN": 397.61, "RPBE": 397.7, "PBEsol": 397.85}, {"member": "bare Ru(0001)", "note": "1s of N in C2H6N, bonded to 2 C, and to 2 Ru of the surface; its sort is unchecked against measurements", "r²SCAN": 398.42, "RPBE": 398.48, "PBEsol": 398.66}, {"member": "Ru(0001), with a quarter layer of O in hcp hollows (2×2)", "note": "1s of N in C2H6N, bonded to 2 C, and to Ru of the surface; its sort is unchecked against measurements", "r²SCAN": 397.28, "RPBE": 397.37, "PBEsol": 397.58}, {"member": "bare Mo(110)", "note": "1s of N in C2H6N, bonded to 2 C, and to 2 Mo of the surface; its sort is unchecked against measurements", "r²SCAN": 398.39, "RPBE": 398.45, "PBEsol": 398.61}, {"member": "bare W(110)", "note": "1s of N in C2H6N, bonded to 2 C, and to 2 W of the surface; its sort is unchecked against measurements", "r²SCAN": 398.54, "RPBE": 398.63, "PBEsol": 398.77}, {"member": "bare TiN(100)", "note": "1s of N in C2H6N, bonded to 2 C, and to Ti of the surface; its sort is unchecked against measurements", "r²SCAN": 397.82, "RPBE": 397.77, "PBEsol": 397.89}, {"member": "TiN(111), with a full layer of O in the places of the next N, and H on one O in three", "note": "1s of N in C6H20N3Sn (which has no bond to the surface), bonded to H, 2 C and Sn; its own record has a doubt; its sort is unchecked against measurements. With a hole in every cell the work function is under 2 eV, so the species probably draws too many electrons.", "r²SCAN": 400.39, "RPBE": 400.44, "PBEsol": 400.35}], "agreement": {"margin": 0.1, "all methods": {"on_each_member's_sign": {"agree": 7, "disagree": 0}, "on_each_pair's_order": {"agree": 19, "disagree": 0, "too_close_to_tell": 2}}, "RPBE against r²SCAN": {"on_each_member's_sign": {"agree": 7, "disagree": 0}, "on_each_pair's_order": {"agree": 19, "disagree": 0, "too_close_to_tell": 2}, "mean_difference": 0.0557, "mean_absolute_difference_as_percent_of_the_mean_size": 0.0, "mean_absolute_difference_in_changes_between_members_as_percent_of_their_mean_size": 4.5}, "PBEsol against r²SCAN": {"on_each_member's_sign": {"agree": 7, "disagree": 0}, "on_each_pair's_order": {"agree": 19, "disagree": 0, "too_close_to_tell": 2}, "mean_difference": 0.18, "mean_absolute_difference_as_percent_of_the_mean_size": 0.0, "mean_absolute_difference_in_changes_between_members_as_percent_of_their_mean_size": 11.7}}}, {"quantity": "shift from free Sn(NMe2)4's N bonded to 2 C and Sn, in eV", "methods_and_checks": ["Plane-wave PAW DFT in VASP 6.6.1, as the difference of total energies with and without a core hole, corrected on a surface for the hole's periodic images. Each functional takes the same structure, which r²SCAN+rVV10 in our DFT code relaxed, mostly from a learned potential's proposal. Each element's binding energies are tied to one measured line, so the functionals' agreement on their size shows little, and it's their changes between members that test them. The runs have a frozen core, and on our test molecules r²SCAN's 2p shifts of Al, Si, P and S were on average 6 to 7% larger than all-electron PySCF's, by up to 0.6 eV, and some metals' were off by as large a share or more. A small shift whose initial- and final-state parts nearly cancel can be off by a larger one. A member with unlike atoms of an element gives the sort that its note names. Unless the quantity names an element, that atom can be of another element from one member to the next, as the one that binds comes first. Outside metals each face has its own zero, its vacuum level, so a change of binding energy between faces includes that of their potentials, and spectra wouldn't show it as it stands. Members can differ in their site and coverage, and their own records have the known errors."], "members": [{"member": "bare Cu(111)", "note": "1s of N in C2H6N, bonded to 2 C, and to 2 Cu of the surface; counted from free Sn(NMe2)4's N bonded to 2 C and Sn; its sort is unchecked against measurements", "r²SCAN": -0.92, "RPBE": -1.01, "PBEsol": -0.77}, {"member": "bare Ru(0001)", "note": "1s of N in C2H6N, bonded to 2 C, and to 2 Ru of the surface; counted from free Sn(NMe2)4's N bonded to 2 C and Sn; its sort is unchecked against measurements", "r²SCAN": 0.09, "RPBE": 0.03, "PBEsol": 0.29}, {"member": "Ru(0001), with a quarter layer of O in hcp hollows (2×2)", "note": "1s of N in C2H6N, bonded to 2 C, and to Ru of the surface; counted from free Sn(NMe2)4's N bonded to 2 C and Sn; its sort is unchecked against measurements", "r²SCAN": -0.88, "RPBE": -0.93, "PBEsol": -0.66}, {"member": "bare Mo(110)", "note": "1s of N in C2H6N, bonded to 2 C, and to 2 Mo of the surface; counted from free Sn(NMe2)4's N bonded to 2 C and Sn; its sort is unchecked against measurements", "r²SCAN": -0.35, "RPBE": -0.42, "PBEsol": -0.2}, {"member": "bare W(110)", "note": "1s of N in C2H6N, bonded to 2 C, and to 2 W of the surface; counted from free Sn(NMe2)4's N bonded to 2 C and Sn; its sort is unchecked against measurements", "r²SCAN": 0.08, "RPBE": -0.01, "PBEsol": 0.14}, {"member": "bare TiN(100)", "note": "1s of N in C2H6N, bonded to 2 C, and to Ti of the surface; counted from free Sn(NMe2)4's N bonded to 2 C and Sn; its sort is unchecked against measurements", "r²SCAN": -2.85, "RPBE": -2.92, "PBEsol": -2.76}, {"member": "TiN(111), with a full layer of O in the places of the next N, and H on one O in three", "note": "1s of N in C6H20N3Sn (which has no bond to the surface), bonded to H, 2 C and Sn; counted from free Sn(NMe2)4's N bonded to 2 C and Sn; its own record has a doubt; its sort is unchecked against measurements. With a hole in every cell the work function is under 2 eV, so the species probably draws too many electrons.", "r²SCAN": 0.49, "RPBE": 0.47, "PBEsol": 0.36}, {"member": "Si(100)-(2×1), with one H on each dimer atom", "note": "1s of N in C2H6N, bonded to 2 C, and to Si of the surface; counted from free Sn(NMe2)4's N bonded to 2 C and Sn; its sort is unchecked against measurements", "r²SCAN": -0.58, "HSE06": -0.65, "PBEsol": -0.65}, {"member": "hydroxylated monoclinic HfO₂(-111), with 2.3 terminal OH and 2.3 bridging OH per nm²", "note": "1s of N in C8H25N4Sn, bonded to 2 C and Sn, and to Hf of the surface; counted from free Sn(NMe2)4's N bonded to 2 C and Sn; its sort is unchecked against measurements", "r²SCAN": -0.02, "HSE06": 0.02, "PBEsol": -0.06}, {"member": "amorphous SiO₂ with 4.1 OH per nm²", "note": "1s of N in C8H25N4Sn, bonded to 2 C and Sn; the mean of 2 at -0.16 and 1 at 1.00 in r²SCAN; counted from free Sn(NMe2)4's N bonded to 2 C and Sn; its sort is unchecked against measurements", "r²SCAN": 0.22, "HSE06": 0.24, "PBEsol": 0.19}, {"member": "α-cristobalite SiO₂(101) with 2.4 OSiMe₃ and 2.4 OH per nm²", "note": "1s of N in C2H6N, bonded to 2 C, and to Si of the surface; counted from free Sn(NMe2)4's N bonded to 2 C and Sn; its sort is unchecked against measurements", "r²SCAN": -0.59, "HSE06": -0.61, "PBEsol": -0.64}], "agreement": {"margin": 0.1, "all methods": {"on_each_member's_sign": {"agree": 8, "disagree": 0, "too_close_to_tell": 3}, "on_each_pair's_order": {"agree": 46, "disagree": 0, "too_close_to_tell": 9}}, "PBEsol against r²SCAN": {"on_each_member's_sign": {"agree": 8, "disagree": 0, "too_close_to_tell": 3}, "on_each_pair's_order": {"agree": 46, "disagree": 0, "too_close_to_tell": 9}, "mean_difference": 0.05, "mean_absolute_difference_as_percent_of_the_mean_size": 16.8, "mean_absolute_difference_in_changes_between_members_as_percent_of_their_mean_size": 15.1}, "RPBE against r²SCAN": {"on_each_member's_sign": {"agree": 5, "disagree": 0, "too_close_to_tell": 2}, "on_each_pair's_order": {"agree": 19, "disagree": 0, "too_close_to_tell": 2}, "mean_difference": -0.0643, "mean_absolute_difference_as_percent_of_the_mean_size": 8.0, "mean_absolute_difference_in_changes_between_members_as_percent_of_their_mean_size": 2.3}, "HSE06 against r²SCAN": {"on_each_member's_sign": {"agree": 3, "disagree": 0, "too_close_to_tell": 1}, "on_each_pair's_order": {"agree": 5, "disagree": 0, "too_close_to_tell": 1}, "mean_difference": -0.0075, "mean_absolute_difference_as_percent_of_the_mean_size": 10.6, "mean_absolute_difference_in_changes_between_members_as_percent_of_their_mean_size": 12.4}}}, {"quantity": "C 1s binding energy from the Fermi level, in eV", "methods_and_checks": ["Plane-wave PAW DFT in VASP 6.6.1, as the difference of total energies with and without a core hole, corrected on a surface for the hole's periodic images. Each functional takes the same structure, which r²SCAN+rVV10 in our DFT code relaxed, mostly from a learned potential's proposal. Each element's binding energies are tied to one measured line, so the functionals' agreement on their size shows little, and it's their changes between members that test them. The runs have a frozen core, and on our test molecules r²SCAN's 2p shifts of Al, Si, P and S were on average 6 to 7% larger than all-electron PySCF's, by up to 0.6 eV, and some metals' were off by as large a share or more. A small shift whose initial- and final-state parts nearly cancel can be off by a larger one. A member with unlike atoms of an element gives the sort that its note names. Unless the quantity names an element, that atom can be of another element from one member to the next, as the one that binds comes first. Outside metals each face has its own zero, its vacuum level, so a change of binding energy between faces includes that of their potentials, and spectra wouldn't show it as it stands. Members can differ in their site and coverage, and their own records have the known errors."], "members": [{"member": "bare Cu(111)", "note": "1s of C in C2H6N, bonded to 3 H and N; its sort is unchecked against measurements", "r²SCAN": 284.95, "RPBE": 284.96, "PBEsol": 284.92}, {"member": "bare Ru(0001)", "note": "1s of C in C2H6N, bonded to 3 H and N; its sort is unchecked against measurements", "r²SCAN": 285.22, "RPBE": 285.18, "PBEsol": 285.14}, {"member": "Ru(0001), with a quarter layer of O in hcp hollows (2×2)", "note": "1s of C in C6H18N3Sn, bonded to 3 H and N; the mean of 5 at 284.89 and 1 at 285.02 in r²SCAN; its sort is unchecked against measurements", "r²SCAN": 284.91, "RPBE": 284.93, "PBEsol": 284.91}, {"member": "bare Mo(110)", "note": "1s of C in C2H6N, bonded to 3 H and N; its sort is unchecked against measurements", "r²SCAN": 285.44, "RPBE": 285.39, "PBEsol": 285.36}, {"member": "bare W(110)", "note": "1s of C in C2H6N, bonded to 3 H and N; its sort is unchecked against measurements", "r²SCAN": 285.4, "RPBE": 285.36, "PBEsol": 285.33}, {"member": "bare TiN(100)", "note": "1s of C in C2H6N, bonded to 3 H and N; its sort is unchecked against measurements", "r²SCAN": 285.96, "RPBE": 285.88, "PBEsol": 285.8}, {"member": "TiN(111), with a full layer of O in the places of the next N, and H on one O in three", "note": "1s of C in C6H20N3Sn (which has no bond to the surface), bonded to 3 H and N; its own record has a doubt; its sort is unchecked against measurements. With a hole in every cell the work function is under 2 eV, so the species probably draws too many electrons.", "r²SCAN": 286.56, "RPBE": 286.55, "PBEsol": 286.4}], "agreement": {"margin": 0.1, "all methods": {"on_each_member's_sign": {"agree": 7, "disagree": 0}, "on_each_pair's_order": {"agree": 19, "disagree": 0, "too_close_to_tell": 2}}, "RPBE against r²SCAN": {"on_each_member's_sign": {"agree": 7, "disagree": 0}, "on_each_pair's_order": {"agree": 19, "disagree": 0, "too_close_to_tell": 2}, "mean_difference": -0.0271, "mean_absolute_difference_as_percent_of_the_mean_size": 0.0, "mean_absolute_difference_in_changes_between_members_as_percent_of_their_mean_size": 6.3}, "PBEsol against r²SCAN": {"on_each_member's_sign": {"agree": 7, "disagree": 0}, "on_each_pair's_order": {"agree": 19, "disagree": 0, "too_close_to_tell": 2}, "mean_difference": -0.0829, "mean_absolute_difference_as_percent_of_the_mean_size": 0.0, "mean_absolute_difference_in_changes_between_members_as_percent_of_their_mean_size": 10.4}}}, {"quantity": "shift from free Sn(NMe2)4's C bonded to 3 H and N, in eV", "methods_and_checks": ["Plane-wave PAW DFT in VASP 6.6.1, as the difference of total energies with and without a core hole, corrected on a surface for the hole's periodic images. Each functional takes the same structure, which r²SCAN+rVV10 in our DFT code relaxed, mostly from a learned potential's proposal. Each element's binding energies are tied to one measured line, so the functionals' agreement on their size shows little, and it's their changes between members that test them. The runs have a frozen core, and on our test molecules r²SCAN's 2p shifts of Al, Si, P and S were on average 6 to 7% larger than all-electron PySCF's, by up to 0.6 eV, and some metals' were off by as large a share or more. A small shift whose initial- and final-state parts nearly cancel can be off by a larger one. A member with unlike atoms of an element gives the sort that its note names. Unless the quantity names an element, that atom can be of another element from one member to the next, as the one that binds comes first. Outside metals each face has its own zero, its vacuum level, so a change of binding energy between faces includes that of their potentials, and spectra wouldn't show it as it stands. Members can differ in their site and coverage, and their own records have the known errors."], "members": [{"member": "bare Cu(111)", "note": "1s of C in C2H6N, bonded to 3 H and N; counted from free Sn(NMe2)4's C bonded to 3 H and N; its sort is unchecked against measurements", "r²SCAN": -1.16, "RPBE": -1.31, "PBEsol": -1.1}, {"member": "bare Ru(0001)", "note": "1s of C in C2H6N, bonded to 3 H and N; counted from free Sn(NMe2)4's C bonded to 3 H and N; its sort is unchecked against measurements", "r²SCAN": -0.7, "RPBE": -0.84, "PBEsol": -0.63}, {"member": "Ru(0001), with a quarter layer of O in hcp hollows (2×2)", "note": "1s of C in C6H18N3Sn, bonded to 3 H and N; the mean of 5 at -0.86 and 1 at -0.73 in r²SCAN; counted from free Sn(NMe2)4's C bonded to 3 H and N; its sort is unchecked against measurements", "r²SCAN": -0.84, "RPBE": -0.94, "PBEsol": -0.73}, {"member": "bare Mo(110)", "note": "1s of C in C2H6N, bonded to 3 H and N; counted from free Sn(NMe2)4's C bonded to 3 H and N; its sort is unchecked against measurements", "r²SCAN": -0.89, "RPBE": -1.05, "PBEsol": -0.85}, {"member": "bare W(110)", "note": "1s of C in C2H6N, bonded to 3 H and N; counted from free Sn(NMe2)4's C bonded to 3 H and N; its sort is unchecked against measurements", "r²SCAN": -0.65, "RPBE": -0.84, "PBEsol": -0.7}, {"member": "bare TiN(100)", "note": "1s of C in C2H6N, bonded to 3 H and N; counted from free Sn(NMe2)4's C bonded to 3 H and N; its sort is unchecked against measurements", "r²SCAN": -2.29, "RPBE": -2.38, "PBEsol": -2.24}, {"member": "TiN(111), with a full layer of O in the places of the next N, and H on one O in three", "note": "1s of C in C6H20N3Sn (which has no bond to the surface), bonded to 3 H and N; counted from free Sn(NMe2)4's C bonded to 3 H and N; its own record has a doubt; its sort is unchecked against measurements. With a hole in every cell the work function is under 2 eV, so the species probably draws too many electrons.", "r²SCAN": -0.93, "RPBE": -0.99, "PBEsol": -0.99}, {"member": "Si(100)-(2×1), with one H on each dimer atom", "note": "1s of C in C2H6N, bonded to 3 H and N; counted from free Sn(NMe2)4's C bonded to 3 H and N; its sort is unchecked against measurements", "r²SCAN": -1.17, "HSE06": -1.19, "PBEsol": -1.23}, {"member": "hydroxylated monoclinic HfO₂(-111), with 2.3 terminal OH and 2.3 bridging OH per nm²", "note": "1s of C in C8H25N4Sn, bonded to 3 H and N; counted from free Sn(NMe2)4's C bonded to 3 H and N; its sort is unchecked against measurements", "r²SCAN": -0.41, "HSE06": -0.36, "PBEsol": -0.45}, {"member": "amorphous SiO₂ with 4.1 OH per nm²", "note": "1s of C in C8H25N4Sn, bonded to 3 H and N; counted from free Sn(NMe2)4's C bonded to 3 H and N; its sort is unchecked against measurements", "r²SCAN": 0.26, "HSE06": 0.29, "PBEsol": 0.23}, {"member": "α-cristobalite SiO₂(101) with 2.4 OSiMe₃ and 2.4 OH per nm²", "note": "1s of C in C2H6N, bonded to 3 H and N; the mean of 2 at -1.33 and 2 at -0.26 in r²SCAN; counted from free Sn(NMe2)4's C bonded to 3 H and N; its sort is unchecked against measurements", "r²SCAN": -0.79, "HSE06": -0.79, "PBEsol": -0.84}], "agreement": {"margin": 0.1, "all methods": {"on_each_member's_sign": {"agree": 11, "disagree": 0}, "on_each_pair's_order": {"agree": 45, "disagree": 0, "too_close_to_tell": 10}}, "PBEsol against r²SCAN": {"on_each_member's_sign": {"agree": 11, "disagree": 0}, "on_each_pair's_order": {"agree": 45, "disagree": 0, "too_close_to_tell": 10}, "mean_difference": 0.00364, "mean_absolute_difference_as_percent_of_the_mean_size": 6.1, "mean_absolute_difference_in_changes_between_members_as_percent_of_their_mean_size": 11.1}, "RPBE against r²SCAN": {"on_each_member's_sign": {"agree": 7, "disagree": 0}, "on_each_pair's_order": {"agree": 15, "disagree": 0, "too_close_to_tell": 6}, "mean_difference": -0.127, "mean_absolute_difference_as_percent_of_the_mean_size": 11.9, "mean_absolute_difference_in_changes_between_members_as_percent_of_their_mean_size": 9.8}, "HSE06 against r²SCAN": {"on_each_member's_sign": {"agree": 4, "disagree": 0}, "on_each_pair's_order": {"agree": 6, "disagree": 0}, "mean_difference": 0.015, "mean_absolute_difference_as_percent_of_the_mean_size": 3.8, "mean_absolute_difference_in_changes_between_members_as_percent_of_their_mean_size": 5.1}}}, {"quantity": "shift from the substrate's own line, of a surface atom that the species has changed, in eV", "methods_and_checks": ["Plane-wave PAW DFT in VASP 6.6.1, as the difference of total energies with and without a core hole, corrected on a surface for the hole's periodic images. Each functional takes the same structure, which r²SCAN+rVV10 in our DFT code relaxed, mostly from a learned potential's proposal. Each element's binding energies are tied to one measured line, so the functionals' agreement on their size shows little, and it's their changes between members that test them. The runs have a frozen core, and on our test molecules r²SCAN's 2p shifts of Al, Si, P and S were on average 6 to 7% larger than all-electron PySCF's, by up to 0.6 eV, and some metals' were off by as large a share or more. A small shift whose initial- and final-state parts nearly cancel can be off by a larger one. A member with unlike atoms of an element gives the sort that its note names. Unless the quantity names an element, that atom can be of another element from one member to the next, as the one that binds comes first. Outside metals each face has its own zero, its vacuum level, so a change of binding energy between faces includes that of their potentials, and spectra wouldn't show it as it stands. Members can differ in their site and coverage, and their own records have the known errors."], "members": [{"member": "bare Cu(111)", "note": "2p3/2 of surface Cu bonded to 9 Cu, and to N of the species; its sort is unchecked against measurements", "r²SCAN": -0.34, "RPBE": -0.33, "PBEsol": -0.33}, {"member": "bare Ru(0001)", "note": "3d5/2 of surface Ru bonded to 9 Ru, and to N of the species; its sort is unchecked against measurements", "r²SCAN": -0.2, "RPBE": -0.2, "PBEsol": -0.17}, {"member": "Ru(0001), with a quarter layer of O in hcp hollows (2×2)", "note": "3d5/2 of surface Ru bonded to 9 Ru, and to N of the species; its sort is unchecked against measurements", "r²SCAN": -0.3, "RPBE": -0.27, "PBEsol": -0.25}, {"member": "bare Mo(110)", "note": "3d5/2 of surface Mo bonded to 10 Mo, and to N of the species; its sort is unchecked against measurements", "r²SCAN": -0.16, "RPBE": -0.18, "PBEsol": -0.17}, {"member": "bare W(110)", "note": "4f7/2 of surface W bonded to 10 W, and to N of the species; its sort is unchecked against measurements", "r²SCAN": -0.19, "RPBE": -0.19, "PBEsol": -0.18}, {"member": "bare TiN(100)", "note": "2p3/2 of surface Ti bonded to 5 N, and to N of the species; its sort is unchecked against measurements", "r²SCAN": 0.34, "RPBE": 0.28, "PBEsol": 0.27}, {"member": "Si(100)-(2×1), with one H on each dimer atom", "note": "2p3/2 of surface Si bonded to H and 2 Si, and to N of the species; its sort is unchecked against measurements", "r²SCAN": 0.6, "HSE06": 0.59, "PBEsol": 0.46}, {"member": "hydroxylated monoclinic HfO₂(-111), with 2.3 terminal OH and 2.3 bridging OH per nm²", "note": "4f7/2 of surface Hf bonded to 6 O, and to N of the species; its sort is unchecked against measurements", "r²SCAN": 0.15, "HSE06": 0.18, "PBEsol": 0.12}, {"member": "amorphous SiO₂ with 4.1 OH per nm²", "note": "1s of surface O bonded to Si, and to Sn of the species; its sort is unchecked against measurements", "r²SCAN": -1.83, "HSE06": -1.8, "PBEsol": -1.76}, {"member": "α-cristobalite SiO₂(101) with 2.4 OSiMe₃ and 2.4 OH per nm²", "note": "2p3/2 of surface Si bonded to O and 2 C, and to N of the species; its sort is unchecked against measurements", "r²SCAN": -2.16, "HSE06": -2.16, "PBEsol": -2.01}], "agreement": {"margin": 0.1, "all methods": {"on_each_member's_sign": {"agree": 10, "disagree": 0}, "on_each_pair's_order": {"agree": 38, "disagree": 0, "too_close_to_tell": 7}}, "PBEsol against r²SCAN": {"on_each_member's_sign": {"agree": 10, "disagree": 0}, "on_each_pair's_order": {"agree": 38, "disagree": 0, "too_close_to_tell": 7}, "mean_difference": 0.007, "mean_absolute_difference_as_percent_of_the_mean_size": 9.1, "mean_absolute_difference_in_changes_between_members_as_percent_of_their_mean_size": 9.6}, "RPBE against r²SCAN": {"on_each_member's_sign": {"agree": 6, "disagree": 0}, "on_each_pair's_order": {"agree": 8, "disagree": 0, "too_close_to_tell": 7}, "mean_difference": -0.00667, "mean_absolute_difference_as_percent_of_the_mean_size": 7.8, "mean_absolute_difference_in_changes_between_members_as_percent_of_their_mean_size": 14.1}, "HSE06 against r²SCAN": {"on_each_member's_sign": {"agree": 4, "disagree": 0}, "on_each_pair's_order": {"agree": 6, "disagree": 0}, "mean_difference": 0.0125, "mean_absolute_difference_as_percent_of_the_mean_size": 1.5, "mean_absolute_difference_in_changes_between_members_as_percent_of_their_mean_size": 1.5}}}, {"quantity": "Sn 3d5/2 binding energy from the clean face's vacuum level, in eV", "methods_and_checks": ["Plane-wave PAW DFT in VASP 6.6.1, as the difference of total energies with and without a core hole, corrected on a surface for the hole's periodic images. Each functional takes the same structure, which r²SCAN+rVV10 in our DFT code relaxed, mostly from a learned potential's proposal. Each element's binding energies are tied to one measured line, so the functionals' agreement on their size shows little, and it's their changes between members that test them. The runs have a frozen core, and on our test molecules r²SCAN's 2p shifts of Al, Si, P and S were on average 6 to 7% larger than all-electron PySCF's, by up to 0.6 eV, and some metals' were off by as large a share or more. A small shift whose initial- and final-state parts nearly cancel can be off by a larger one. A member with unlike atoms of an element gives the sort that its note names. Unless the quantity names an element, that atom can be of another element from one member to the next, as the one that binds comes first. Outside metals each face has its own zero, its vacuum level, so a change of binding energy between faces includes that of their potentials, and spectra wouldn't show it as it stands. Members can differ in their site and coverage, and their own records have the known errors."], "members": [{"member": "Si(100)-(2×1), with one H on each dimer atom", "note": "3d5/2 of Sn in C6H18N3Sn, bonded to 3 N, and to Si of the surface; its sort is unchecked against measurements", "r²SCAN": 490.41, "HSE06": 490.45, "PBEsol": 490.24}, {"member": "hydroxylated monoclinic HfO₂(-111), with 2.3 terminal OH and 2.3 bridging OH per nm²", "note": "3d5/2 of Sn in C8H25N4Sn, bonded to 4 N, and to 2 O of the surface; its sort is unchecked against measurements", "r²SCAN": 491.95, "HSE06": 492.14, "PBEsol": 491.65}, {"member": "amorphous SiO₂ with 4.1 OH per nm²", "note": "3d5/2 of Sn in C8H25N4Sn, bonded to 4 N, and to O of the surface; its sort is unchecked against measurements", "r²SCAN": 492.1, "HSE06": 492.26, "PBEsol": 491.85}, {"member": "α-cristobalite SiO₂(101) with 2.4 OSiMe₃ and 2.4 OH per nm²", "note": "3d5/2 of Sn in C4H12N2Sn (which has no bond to the surface), bonded to 2 N; its sort is unchecked against measurements", "r²SCAN": 490.0, "HSE06": 490.11, "PBEsol": 489.82}], "agreement": {"margin": 0.1, "all methods": {"on_each_member's_sign": {"agree": 4, "disagree": 0}, "on_each_pair's_order": {"agree": 6, "disagree": 0}}, "HSE06 against r²SCAN": {"on_each_member's_sign": {"agree": 4, "disagree": 0}, "on_each_pair's_order": {"agree": 6, "disagree": 0}, "mean_difference": 0.125, "mean_absolute_difference_as_percent_of_the_mean_size": 0.0, "mean_absolute_difference_in_changes_between_members_as_percent_of_their_mean_size": 6.4}, "PBEsol against r²SCAN": {"on_each_member's_sign": {"agree": 4, "disagree": 0}, "on_each_pair's_order": {"agree": 6, "disagree": 0}, "mean_difference": -0.225, "mean_absolute_difference_as_percent_of_the_mean_size": 0.0, "mean_absolute_difference_in_changes_between_members_as_percent_of_their_mean_size": 5.9}}}, {"quantity": "N 1s binding energy from the clean face's vacuum level, in eV", "methods_and_checks": ["Plane-wave PAW DFT in VASP 6.6.1, as the difference of total energies with and without a core hole, corrected on a surface for the hole's periodic images. Each functional takes the same structure, which r²SCAN+rVV10 in our DFT code relaxed, mostly from a learned potential's proposal. Each element's binding energies are tied to one measured line, so the functionals' agreement on their size shows little, and it's their changes between members that test them. The runs have a frozen core, and on our test molecules r²SCAN's 2p shifts of Al, Si, P and S were on average 6 to 7% larger than all-electron PySCF's, by up to 0.6 eV, and some metals' were off by as large a share or more. A small shift whose initial- and final-state parts nearly cancel can be off by a larger one. A member with unlike atoms of an element gives the sort that its note names. Unless the quantity names an element, that atom can be of another element from one member to the next, as the one that binds comes first. Outside metals each face has its own zero, its vacuum level, so a change of binding energy between faces includes that of their potentials, and spectra wouldn't show it as it stands. Members can differ in their site and coverage, and their own records have the known errors."], "members": [{"member": "Si(100)-(2×1), with one H on each dimer atom", "note": "1s of N in C2H6N, bonded to 2 C, and to Si of the surface; its sort is unchecked against measurements", "r²SCAN": 402.79, "HSE06": 402.79, "PBEsol": 402.9}, {"member": "hydroxylated monoclinic HfO₂(-111), with 2.3 terminal OH and 2.3 bridging OH per nm²", "note": "1s of N in C8H25N4Sn, bonded to 2 C and Sn, and to Hf of the surface; its sort is unchecked against measurements", "r²SCAN": 403.36, "HSE06": 403.46, "PBEsol": 403.49}, {"member": "amorphous SiO₂ with 4.1 OH per nm²", "note": "1s of N in C8H25N4Sn, bonded to 2 C and Sn; the mean of 2 at 403.22 and 1 at 404.37 in r²SCAN; its sort is unchecked against measurements", "r²SCAN": 403.6, "HSE06": 403.68, "PBEsol": 403.73}, {"member": "α-cristobalite SiO₂(101) with 2.4 OSiMe₃ and 2.4 OH per nm²", "note": "1s of N in C2H6N, bonded to 2 C, and to Si of the surface; its sort is unchecked against measurements", "r²SCAN": 402.79, "HSE06": 402.83, "PBEsol": 402.9}], "agreement": {"margin": 0.1, "all methods": {"on_each_member's_sign": {"agree": 4, "disagree": 0}, "on_each_pair's_order": {"agree": 5, "disagree": 0, "too_close_to_tell": 1}}, "HSE06 against r²SCAN": {"on_each_member's_sign": {"agree": 4, "disagree": 0}, "on_each_pair's_order": {"agree": 5, "disagree": 0, "too_close_to_tell": 1}, "mean_difference": 0.055, "mean_absolute_difference_as_percent_of_the_mean_size": 0.0, "mean_absolute_difference_in_changes_between_members_as_percent_of_their_mean_size": 11.3}, "PBEsol against r²SCAN": {"on_each_member's_sign": {"agree": 4, "disagree": 0}, "on_each_pair's_order": {"agree": 5, "disagree": 0, "too_close_to_tell": 1}, "mean_difference": 0.12, "mean_absolute_difference_as_percent_of_the_mean_size": 0.0, "mean_absolute_difference_in_changes_between_members_as_percent_of_their_mean_size": 2.7}}}, {"quantity": "C 1s binding energy from the clean face's vacuum level, in eV", "methods_and_checks": ["Plane-wave PAW DFT in VASP 6.6.1, as the difference of total energies with and without a core hole, corrected on a surface for the hole's periodic images. Each functional takes the same structure, which r²SCAN+rVV10 in our DFT code relaxed, mostly from a learned potential's proposal. Each element's binding energies are tied to one measured line, so the functionals' agreement on their size shows little, and it's their changes between members that test them. The runs have a frozen core, and on our test molecules r²SCAN's 2p shifts of Al, Si, P and S were on average 6 to 7% larger than all-electron PySCF's, by up to 0.6 eV, and some metals' were off by as large a share or more. A small shift whose initial- and final-state parts nearly cancel can be off by a larger one. A member with unlike atoms of an element gives the sort that its note names. Unless the quantity names an element, that atom can be of another element from one member to the next, as the one that binds comes first. Outside metals each face has its own zero, its vacuum level, so a change of binding energy between faces includes that of their potentials, and spectra wouldn't show it as it stands. Members can differ in their site and coverage, and their own records have the known errors."], "members": [{"member": "Si(100)-(2×1), with one H on each dimer atom", "note": "1s of C in C2H6N, bonded to 3 H and N; its sort is unchecked against measurements", "r²SCAN": 289.8, "HSE06": 289.79, "PBEsol": 289.71}, {"member": "hydroxylated monoclinic HfO₂(-111), with 2.3 terminal OH and 2.3 bridging OH per nm²", "note": "1s of C in C8H25N4Sn, bonded to 3 H and N; its sort is unchecked against measurements", "r²SCAN": 290.56, "HSE06": 290.62, "PBEsol": 290.49}, {"member": "amorphous SiO₂ with 4.1 OH per nm²", "note": "1s of C in C8H25N4Sn, bonded to 3 H and N; its sort is unchecked against measurements", "r²SCAN": 291.23, "HSE06": 291.27, "PBEsol": 291.18}, {"member": "α-cristobalite SiO₂(101) with 2.4 OSiMe₃ and 2.4 OH per nm²", "note": "1s of C in C2H6N, bonded to 3 H and N; the mean of 2 at 289.64 and 2 at 290.71 in r²SCAN; its sort is unchecked against measurements", "r²SCAN": 290.17, "HSE06": 290.19, "PBEsol": 290.11}], "agreement": {"margin": 0.1, "all methods": {"on_each_member's_sign": {"agree": 4, "disagree": 0}, "on_each_pair's_order": {"agree": 6, "disagree": 0}}, "HSE06 against r²SCAN": {"on_each_member's_sign": {"agree": 4, "disagree": 0}, "on_each_pair's_order": {"agree": 6, "disagree": 0}, "mean_difference": 0.0275, "mean_absolute_difference_as_percent_of_the_mean_size": 0.0, "mean_absolute_difference_in_changes_between_members_as_percent_of_their_mean_size": 4.9}, "PBEsol against r²SCAN": {"on_each_member's_sign": {"agree": 4, "disagree": 0}, "on_each_pair's_order": {"agree": 6, "disagree": 0}, "mean_difference": -0.0675, "mean_absolute_difference_as_percent_of_the_mean_size": 0.0, "mean_absolute_difference_in_changes_between_members_as_percent_of_their_mean_size": 2.8}}}]}